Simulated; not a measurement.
{"property": "core-level binding energies and their shifts (XPS)", "surface": "bare monoclinic HfO₂(-111)", "species": "What this step leaves on the surface.", "step": "Dissociative adsorption, on bare monoclinic HfO₂(-111): HfCl₄ dissociates at its bond to Cl", "equation": "HfCl₄ → HfCl₃* + Cl*", "notation": "A star marks what is bound to the surface.", "molecules": ["HfCl₄, hafnium tetrachloride"], "structure_from": "r²SCAN+rVV10 in our DFT code relaxed it, after a search with a learned potential. Nothing here shows that the step occurs, and the product may have lower forms.", "series": ["Core levels after a step on several surfaces: HfCl₄ dissociates at its bond to Cl, changing the surface", "Core levels after a step on bare monoclinic HfO₂(-111): MCl₄ dissociates at its bond to Cl, changing the central atom M", "Core levels after a step on bare monoclinic HfO₂(-111): HfL₄ dissociates at its bond to L, changing the ligand L", "Core levels after a step on bare monoclinic HfO₂(-111): HfCl₄ loses one Cl after another, the first as it arrives from the gas, changing the number of ligands already lost"], "slab": "The slab was cut from the bulk crystal, with 3 trilayers, of which the lowest is held. Its back is bare and relaxed. Here its cell has 72 O, 37 Hf and 4 Cl in all, on 1.31 nm², which makes 0.76 of the added species per nm².", "definition": "A binding energy is the energy that takes one electron out of that atom's core shell, with the other electrons relaxed and the nuclei held, as in the main line of an X-ray photoelectron spectrum (XPS). It counts from the clean face's vacuum level, with the substrate's own lines held where they are on the clean face, as spectra are aligned in practice. A measured spectrum counts from the sample's Fermi level, and so lies several eV lower, so it's the distances between the lines here, the substrate's included, that compare with one. A shift is this line less the other, so that a positive one is a higher binding energy. Its initial-state part is the change in the depth of the shell's Kohn–Sham level without a hole, and its final-state part is the rest, which is negative where the hole is better screened. Satellites, multiplets and vibrations are left out.", "method": "Plane-wave PAW DFT in VASP 6.6.1, in r²SCAN, HSE06 and PBEsol, all on that one structure, with a cutoff of 450 eV, real-space projectors, Gaussian smearing of 0.05 eV, the Γ point, and the Coulomb kernel cut off across the vacuum. The PAW files are O, Hf_sv_GW and Cl_GW. Each energy is the difference of two self-consistent total energies, with and without the hole (ΔSCF). The hole is spherical and has no spin, and the rest of the core is frozen. The runs have no spin. The electron leaves the slab. Our own classical correction turns the thin slab, with a hole in every cell, into a thick solid with one hole. It treats the hole as a charge in a layered dielectric (after Komsa and Pasquarello, Phys. Rev. Lett. 110, 095505, 2013), whose permittivity is the slab's own answer to a field in r²SCAN. With a hole the bands' fillings are held, with few or no empty bands, so VASP's warnings of too few bands and of their order are expected. The energy is minimised until a step gains under 3 meV, or for at most 16 steps (twice, if those still gain over 30), in PBEsol from the ground state's orbitals, and then in each other functional from the last one's. That aims at the state which grows out of the ground state, though where the hole pulls an empty level down, electrons can drift into it. Charges are Bader's, from critic2, and count the hole's own. They're only a rough guide to a shift, since a hole makes its atom's basin swell, and the border between two atoms of one element moves easily. So a species' gain of Bader electrons overstates what the hole draws from the slab, most of all where its atom is bonded to the surface. A bond here is a distance within about 0.4 Å of the sum of two covalent radii.", "scale": "The calculation gives only differences, so each functional is made to match one measured line of each element, which no shift depends on: Hf 4f7/2 at 14.2 eV from the Fermi level in hafnium (as given by the X-Ray Data Booklet), with HSE06 made to match r²SCAN on HfCl4 gas instead; Cl 2p3/2 at 207.39 eV in HCl gas (as given by Beach, 1985); O 1s at 539.9 eV in H2O gas (as given by Ozaki et al., 2016). ", "known_errors": "Our lab check was on OH, water and small molecules on oxides, half of them on TiO₂. r²SCAN missed 14 measured shifts between two lines of one element in one sample by 0.30 eV on average, or 11% of their mean size (HSE06 by 0.31 eV and PBEsol by 0.29 eV), and by 1.1 at most, and had the right sign in 14 of the 14 of 0.2 eV or more. It missed 4 distances between lines of unlike elements by 0.34 eV on average, or 0.16% (HSE06 by 0.26 eV and PBEsol by 0.53 eV), and by 0.5 at most. That met our own marks. It had no case like this one, with such a species on this sort of substrate, so these values' errors may be larger. A transition metal's own line in a compound is less sure: r²SCAN missed 6 measured shifts of Ti, Cr, Fe and Co between gases by 0.45 eV on average, or 18% (HSE06 by 0.30 eV). The scale of Hf is set in a metallic crystal, and carries over to other materials less well. On such scales r²SCAN's binding energies of gases were off from measurements by -0.1 to +0.1 eV for Sn, -1.2 to -0.3 eV for Ti, -1.1 to -0.3 eV for Cr, +0.3 to +0.4 eV for Fe and +0.2 to +0.9 eV for Co (at most 0.3%), and no other element was tested. A distance between such a line and another element's has that error too, and shifts between like compounds should be surer. On the molecules by which we chose the PAW files, r²SCAN's shifts differed on average from those of all-electron PySCF, whose whole core relaxes, by 0.04 eV for Hf (2%; 3 molecules; 0.25 eV in the final-state part alone), 0.09 eV for Cl (3%; 7 molecules; 0.03 eV in the final-state part alone) and 0.03 eV for O (2%; 8 molecules; 0.05 eV in the final-state part alone). In tests on a few insulators and semiconductors, a line moved by 0.03 eV on average and 0.16 at most with the holes twice as far apart, at the same coverage (21 holes, in PBEsol); by 0.03 eV on average and 0.10 at most with a thicker slab (9 holes, in PBEsol); by 0.01 eV on average and 0.08 at most with a finer k-mesh (15 holes, in PBEsol); by 0.03 eV on average and 0.13 at most with a cutoff of 600 eV and exact projectors (9 holes, in r²SCAN). Between our thin slabs of one compound, the distance of the substrate's own lines from each other varies by up to about 0.4 eV (0.7 in SrTiO₃). No shift of a surface species from a free molecule was checked against measurements, and such a one also has the error of the face's vacuum level. The lines are for this coverage, and include the field of the species in the other cells. In three PBEsol tests outside metals, a quarter of the coverage moved a line by 0.14 to 0.37 eV, or 14 to 27% of the species' change to the vacuum level. A line also depends on its structure: bonds 0.02 Å shorter moved one molecule's Hf 4f by 0.22 eV.", "substrate": {"about": "Its own lines are of a hole on one atom near the clean slab's middle, which is only 4 Å under its outermost atoms, moved by their initial-state shifts to the mean of that element's atoms there.", "binding_energy_eV": {"Hf 4f7/2": {"r²SCAN": 21.57, "HSE06": 21.54, "PBEsol": 21.24}, "O 1s": {"r²SCAN": 535.48, "HSE06": 535.48, "PBEsol": 535.65}}, "standard_deviation_of_those_atoms'_levels_in_r²SCAN_eV": {"Hf": 0.1, "O": 0.33}, "electronic_permittivity_in_the_slab's_middle_in_r²SCAN": 4.5, "change_of_the_vacuum_level_from_the_clean_face's_in_r²SCAN_eV": 0.84}, "lines": [{"line": "Hf 4f7/2", "atom": "Hf1", "which_is": "Hf in Cl3Hf, bonded to 3 Cl, and to 2 O of the surface", "atoms_like_it_with_itself": 1, "bond_lengths_ang": {"Cl": [2.31, 2.48, 2.53], "surface O": [1.95, 2.04]}, "height_over_the_clean_face's_outermost_heavy_atom_ang": 1.3, "binding_energy_eV": {"r²SCAN": 22.23, "HSE06": 22.25, "PBEsol": 21.85}, "shifts": [{"from": "the substrate's own line", "eV": {"r²SCAN": 0.66, "HSE06": 0.71, "PBEsol": 0.61}, "initial-state_part_in_r²SCAN_eV": 0.55, "final-state_part_in_r²SCAN_eV": 0.11}, {"from": "free HfCl4's Hf bonded to 4 Cl", "eV": {"r²SCAN": -2.04, "HSE06": -2.02, "PBEsol": -2.04}, "initial-state_part_in_r²SCAN_eV": -0.84, "final-state_part_in_r²SCAN_eV": -1.2}], "in_r²SCAN": {"bader_charge_without_and_with_the_hole_e": [2.44, 2.49], "species'_gain_of_bader_electrons_with_the_hole": 0.45, "correction_for_the_hole's_images_already_included_eV": 2.53}}, {"line": "Cl 2p3/2", "atom": "Cl2", "which_is": "Cl in Cl3Hf, bonded to Hf, and to Hf of the surface", "atoms_like_it_with_itself": 2, "bond_lengths_ang": {"Hf": [2.53], "surface Hf": [2.69]}, "height_over_the_clean_face's_outermost_heavy_atom_ang": 1.6, "binding_energy_eV": {"r²SCAN": 203.94, "HSE06": 203.98, "PBEsol": 203.97}, "shifts": [{"from": "free HfCl4's Cl bonded to Hf", "eV": {"r²SCAN": -2.19, "HSE06": -2.17, "PBEsol": -2.17}, "initial-state_part_in_r²SCAN_eV": -0.94, "final-state_part_in_r²SCAN_eV": -1.25}], "in_r²SCAN": {"bader_charge_without_and_with_the_hole_e": [-0.68, 0.04], "species'_gain_of_bader_electrons_with_the_hole": 0.22, "range_of_the_like_atoms'_initial-state_shifts_from_this_one_eV": [0.0, 0.35], "correction_for_the_hole's_images_already_included_eV": 2.55}}, {"line": "Cl 2p3/2", "atom": "Cl3", "which_is": "Cl, bonded to Hf of the surface", "atoms_like_it_with_itself": 1, "bond_lengths_ang": {"surface Hf": [2.42]}, "height_over_the_clean_face's_outermost_heavy_atom_ang": 1.6, "binding_energy_eV": {"r²SCAN": 202.59, "HSE06": 202.57, "PBEsol": 202.68}, "shifts": [{"from": "free HfCl4's Cl bonded to Hf", "eV": {"r²SCAN": -3.54, "HSE06": -3.58, "PBEsol": -3.45}, "initial-state_part_in_r²SCAN_eV": -2.31, "final-state_part_in_r²SCAN_eV": -1.23}], "in_r²SCAN": {"bader_charge_without_and_with_the_hole_e": [-0.67, 0.07], "species'_gain_of_bader_electrons_with_the_hole": 0.22, "correction_for_the_hole's_images_already_included_eV": 2.53}}, {"line": "Cl 2p3/2", "atom": "Cl4", "which_is": "Cl in Cl3Hf, bonded to Hf", "atoms_like_it_with_itself": 1, "bond_lengths_ang": {"Hf": [2.31]}, "height_over_the_clean_face's_outermost_heavy_atom_ang": 3.0, "binding_energy_eV": {"r²SCAN": 204.36, "HSE06": 204.39, "PBEsol": 204.37}, "shifts": [{"from": "free HfCl4's Cl bonded to Hf", "eV": {"r²SCAN": -1.77, "HSE06": -1.76, "PBEsol": -1.77}, "initial-state_part_in_r²SCAN_eV": -0.76, "final-state_part_in_r²SCAN_eV": -1.01}], "in_r²SCAN": {"bader_charge_without_and_with_the_hole_e": [-0.59, 0.12], "species'_gain_of_bader_electrons_with_the_hole": 0.23, "correction_for_the_hole's_images_already_included_eV": 2.77}}, {"line": "Hf 4f7/2", "atom": "Hf5", "which_is": "surface Hf bonded to 6 O, and to Cl of the species", "atoms_like_it_with_itself": 3, "bond_lengths_ang": {"O": [2.08, 2.1, 2.13, 2.13, 2.14, 2.15], "species Cl": [2.77]}, "height_over_the_clean_face's_outermost_heavy_atom_ang": -1.4, "binding_energy_eV": {"r²SCAN": 21.66, "HSE06": 21.64, "PBEsol": 21.31}, "shifts": [{"from": "the substrate's own line", "eV": {"r²SCAN": 0.09, "HSE06": 0.11, "PBEsol": 0.07}, "initial-state_part_in_r²SCAN_eV": 0.07, "final-state_part_in_r²SCAN_eV": 0.02}], "in_r²SCAN": {"bader_charge_without_and_with_the_hole_e": [2.62, 2.75], "range_of_the_like_atoms'_initial-state_shifts_from_this_one_eV": [-0.08, 0.18], "correction_for_the_hole's_images_already_included_eV": 2.27}}, {"line": "O 1s", "atom": "O6", "which_is": "surface O bonded to 3 Hf, and to Hf of the species", "atoms_like_it_with_itself": 1, "bond_lengths_ang": {"Hf": [2.18, 2.35, 2.52], "species Hf": [2.04]}, "height_over_the_clean_face's_outermost_heavy_atom_ang": -0.2, "binding_energy_eV": {"r²SCAN": 535.99, "HSE06": 536.0, "PBEsol": 536.1}, "shifts": [{"from": "the substrate's own line", "eV": {"r²SCAN": 0.5, "HSE06": 0.52, "PBEsol": 0.45}, "initial-state_part_in_r²SCAN_eV": 0.46, "final-state_part_in_r²SCAN_eV": 0.04}], "in_r²SCAN": {"bader_charge_without_and_with_the_hole_e": [-1.34, -0.82], "correction_for_the_hole's_images_already_included_eV": 2.39}}, {"line": "O 1s", "atom": "O7", "which_is": "surface O bonded to 2 Hf, and to Hf of the species", "atoms_like_it_with_itself": 1, "bond_lengths_ang": {"Hf": [2.09, 2.24], "species Hf": [1.95]}, "height_over_the_clean_face's_outermost_heavy_atom_ang": 0.0, "binding_energy_eV": {"r²SCAN": 535.44, "HSE06": 535.43, "PBEsol": 535.59}, "shifts": [{"from": "the substrate's own line", "eV": {"r²SCAN": -0.05, "HSE06": -0.05, "PBEsol": -0.06}, "initial-state_part_in_r²SCAN_eV": -0.18, "final-state_part_in_r²SCAN_eV": 0.13}], "in_r²SCAN": {"bader_charge_without_and_with_the_hole_e": [-1.25, -0.77], "correction_for_the_hole's_images_already_included_eV": 2.43}}], "agreement_of_the_functionals": {"shifts_whose_sign_they_agree_on": 6, "shifts_whose_sign_they_disagree_on": 0, "other_shifts_within_0.1_eV_of_zero_in_one_or_more": 2, "their_mean_span": "0.05 eV, or 3% of the shifts' mean size"}, "clean_face's_top_atoms'_binding_energies_in_r²SCAN_eV": ["O bonded to 2 Hf, 0.0 Å deep: 534.35", "Hf bonded to 6 O, 1.4 Å deep: 21.67", "O bonded to 3 Hf, 0.5 Å deep: 535.17", "Hf bonded to 7 O, 1.4 Å deep: 21.33", "O bonded to 4 Hf, 2.2 Å deep: 535.37", "O bonded to 3 Hf, 1.0 Å deep: 535.04", "O bonded to 3 Hf, 2.5 Å deep: 535.28"], "structure": {"about": "In Å, with z along the outward normal. The atoms with lines are numbered, and the rest of the species and the slab's nearest atoms follow.", "cell_ang": [[11.87, 0.0, 0.0], [-4.945, 11.033, 0.0], [0.0, 0.0, 22.0]], "atoms": ["Hf1 0.00 0.00 0.00", "Cl2 2.44 0.61 0.33", "Cl3 -4.03 0.69 0.34", "Cl4 -0.50 -1.39 1.78", "Hf5 -0.13 2.92 -2.61", "O6 0.93 -1.05 -1.48", "O7 -1.52 -0.09 -1.21", "Cl -0.36 2.45 0.10", "O -2.11 2.33 -2.41", "Hf -0.73 -1.04 -2.90", "O -1.24 4.68 -2.32", "O 1.06 4.51 -3.40", "O 1.87 2.56 -2.00", "O 0.32 0.90 -3.15", "O -0.49 2.85 -4.73", "Hf -3.42 0.78 -2.01", "Hf 2.41 0.54 -2.36", "Hf 2.34 -3.04 -2.12", "O -2.44 -0.19 -3.67", "O 0.46 -2.78 -3.41", "O 3.49 -1.28 -2.21", "O -1.88 -2.62 -2.34", "O -4.47 2.70 -1.78", "O -4.50 -1.25 -1.92", "Hf 0.67 1.04 -5.26", "Hf -3.25 4.16 -2.45", "Hf 0.82 4.47 -5.52", "Hf -0.02 6.34 -2.70", "O 4.37 1.05 -2.49", "O 2.39 0.15 -4.37", "Hf 2.97 4.42 -2.18", "O 1.94 2.62 -5.45"]}, "run_times": ["the ground state of a slab in VASP, in PBEsol and then r²SCAN and then HSE06, with its answer to a field (113 atoms): 2,767 s on 16 vCPUs (AMD EPYC).", "a core hole of a slab in VASP, in PBEsol and then r²SCAN and then HSE06, 7 runs (113 atoms): 1,409 to 2,962 s each on 16 vCPUs (AMD EPYC, Intel Xeon)."]}